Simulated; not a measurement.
{"formula": "Ti2TaPtN", "space_group": "P4/mmm", "property": "magnetic ordering temperature, exchange couplings and magnons", "method": {"name": "r²SCAN linear response, with a classical Monte Carlo", "program": "The DFT code and UppASD 6.0.2"}, "notes": ["The spins are turned slightly, with all the electrons free to relax, and the energy is mapped on E = −Σ J e·e over pairs of unit vectors, so a positive J favours parallel spins.", "The Curie–Weiss temperature is much rougher than an ordering temperature, and can have the wrong sign where couplings compete.", "A coupling's neighbours are the number of such pairs that an atom of its first site has, on average.", "The values leave out spin–orbit coupling."], "caution": "Some of these results are doubtful; see the notes after them.", "structure": {"cell": {"a": 4.081, "c": 4.201}, "sites": [["Ti", "2e", 0, 0.5, 0.5], ["Ta", "1a", 0, 0, 0], ["Pt", "1c", 0.5, 0.5, 0], ["N", "1b", 0, 0, 0.5]], "relaxed_in": "r²SCAN", "starting_structure": "a calculated one from the Alexandria database"}, "values": {"curie_temperature_K": 96, "mean_field_temperature_K": 117, "curie_weiss_temperature_K": 117, "model_keeps_the_order": true, "magnon_bandwidth_meV": 233, "mean_spins_with_what_they_induce_μB": {"Ti": 0.49}, "chief_couplings": [{"pair": "Ti–Ti", "distance_Å": 2.89, "neighbours": 4, "J_meV": 4.96}, {"pair": "Ti–Ti", "distance_Å": 4.08, "neighbours": 2, "J_meV": -1.25}, {"pair": "Ti–Ti", "distance_Å": 4.08, "neighbours": 2, "J_meV": -0.38}, {"pair": "Ti–Ti", "distance_Å": 4.2, "neighbours": 2, "J_meV": 1.34}, {"pair": "Ti–Ti", "distance_Å": 5.1, "neighbours": 8, "J_meV": 0.15}, {"pair": "Ti–Ti", "distance_Å": 5.77, "neighbours": 4, "J_meV": 0.82}, {"pair": "Ti–Ti", "distance_Å": 5.86, "neighbours": 4, "J_meV": 1.12}, {"pair": "Ti–Ti", "distance_Å": 5.86, "neighbours": 4, "J_meV": -0.14}, {"pair": "Ti–Ti", "distance_Å": 8.16, "neighbours": 2, "J_meV": -0.27}, {"pair": "Ti–Ti", "distance_Å": 8.16, "neighbours": 2, "J_meV": 0.15}]}, "ground_state": {"method": "r²SCAN", "program": "dft", "energy_above_hull_meV_per_atom": 85, "magnetic_order": "ferromagnetic"}, "notes_on_the_results": {"notes": ["No d or f shell in it has a moment of over 0.25 μB, so the model takes the atoms with the largest moments for its spins. Such moments needn't act as rigid spins, so its temperatures may be far off.", "In this calculation it is a metal. The moment on Ta (0.23 μB) counts as induced, and not as a spin. Induced moments are by Hirshfeld's partitioning.", "All of one atom's couplings add up to: Ti +30.2 meV. The model fades them out between 12 and 24 Å, and each sum is of the faded ones, though the chief couplings are given whole.", "In the model this order is stable against every small turn, so no spiral, canting or other order lies lower.", "Moments this small change their size as they turn, which the model leaves out, so the temperatures may be wrong by a factor of two or more.", "The magnons are from linear spin-wave theory without anisotropy, and the stiffness D of ħω = Dq² is 447 meV Å², the geometric mean of three principal values that run from 400 to 560. That is an exchange stiffness A of 2.5 pJ/m. But the long waves depend too much on distant couplings for that to be given as a value. The higher magnons would be broadened by the electrons' spin flips. The model holds these small moments at a fixed size, so its magnons may be far off.", "The response is on a k-mesh of 1,296 points, with a smearing of 0.1 eV.", "A metal's distant couplings converge slowly. In our test on 142 metals of up to 16 atoms, by the force theorem, a k-mesh 1.5 times as fine, with the couplings faded out by 36 Å, changed the mean-field temperature by a median 1%. It changed those stiffnesses and magnon speeds that we would give as values by a median 3%, and one in ten by over 14%, and it reversed the order's stability against small turns in 9 of the metals.", "The remaining notes are on the crystal's structure and ground state.", "DFT often gives a metal weak moments that the real one lacks, so this one's may not be real."]}, "run_times": {"this_property": ["r²SCAN single point (5 atoms, 200 k-points, spin-polarised, light settings): 8 s on 4 vCPUs (Intel Xeon).", "r²SCAN single point with exchange couplings (5 atoms, 1,296 k-points, spin-polarised): 7.2 min on 4 vCPUs (Intel Xeon).", "UppASD, classical Heisenberg Monte Carlo temperature scan with the model's ground state and spin waves (2 spins and 1,654 couplings per cell, supercells of some thousands of spins): 4.4 min on 4 vCPUs (Intel Xeon).", "Together these used 47 vCPU-minutes."]}}